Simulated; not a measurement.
{"formula": "La3CoGa3Si2", "space_group": "P-62m", "property": "orbital make-up of the electronic states", "method": {"name": "r²SCAN, with Löwdin's projections of the states", "program": "our DFT code", "known_error": "In our tests on 61 crystals, our DFT code and VASP agreed within 0.05 eV on a centre and 1 point on a share nine times in ten, but another choice of orbitals often changes a share by 10 to 60% of itself, and typically moves a centre by 0.1 eV, or by 0.3 for an early metal's d and 0.7 for a metal's p."}, "notes": ["Our DFT code projects the states on free atoms' orbitals, made orthogonal by Löwdin's method, and our own script averages over energy, so counts and shares are approximate.", "A shell's centre is the mean energy of the middle 80% of its filled states, over all its element's atoms, and its marks are the means around their 10% and 90% points. Its count includes its share of the bonds, so a formally empty shell has one too.", "Energies are from the Fermi level, and states are counted down to −12 eV, or −17 for La 5d, Ga 4s, Ga 4p and Si 3p. A shell may have gaps between its marks, so its centre is a mean and needn't be a level. Weight in a distant band can pull a mark far out, and the centre too.", "Densities of states are of both spins, and are converged to about 5%, except beside narrow peaks and in dips. Those at the Fermi level are averaged over about 0.1 eV, so beside a steep edge they take in its tail.", "The rest of the states lies in shells that aren't named, such as most elements' outer s, or in no orbital, as between the atoms. Most metals' empty p shells aren't projected on, so their neighbours' counts and shares take in part of that weight.", "The d shell of La is wide enough to take in part of the neighbours' states, so its weight in the filled states and at the Fermi level can be too high.", "The f shell of La is empty in the free atom, so its count is mixed in from other states, and its weight in the filled states and at the Fermi level depends much on the projection.", "The remaining notes are on the crystal's structure and ground state.", "r²SCAN puts the magnetic metals Cr, Fe and Co too low in energy beside many of their compounds, so one that has been made can seem unstable, most of all where that element is among its competing phases.", "r²SCAN can give a metal moments that are too large, or that the real one lacks, and can choose the wrong order."], "values": {"filled_shells": {"La 5d": {"electrons_per_atom": 2.3, "centre_eV": -2.48, "lower_mark_eV": -7.1, "upper_mark_eV": -0.5}, "La 4f": {"electrons_per_atom": 0.2, "centre_eV": -1.7, "lower_mark_eV": -4.7, "upper_mark_eV": -0.5}, "Co 3d": {"electrons_per_atom": 7.8, "centre_eV": -1.82, "lower_mark_eV": -2.9, "upper_mark_eV": -0.7}, "Ga 4s": {"electrons_per_atom": 1.1, "centre_eV": -6.34, "lower_mark_eV": -8.7, "upper_mark_eV": -2.6}, "Ga 4p": {"electrons_per_atom": 2.0, "centre_eV": -2.98, "lower_mark_eV": -7.7, "upper_mark_eV": -0.8}, "Si 3p": {"electrons_per_atom": 2.8, "centre_eV": -2.19, "lower_mark_eV": -5.8, "upper_mark_eV": -0.9}}, "states_at_the_fermi_level_per_eV_per_atom": 0.28, "mean_states_per_eV_per_atom_in_ranges_from_the_fermi_level": {"−1.5 to 0 eV": 0.74, "−0.3 to 0 eV": 0.37, "0 to 0.3 eV": 0.43, "0 to 1.5 eV": 0.6}, "shares_at_the_fermi_level_percent": {"La 5d": 51, "Co 3d": 16, "Ga 4p": 14, "Si 3p": 7, "La 4f": 4, "Ga 4s": 2, "the rest": 5}, "states_at_the_fermi_level_per_eV_per_atom_of_its_element": {"La 5d": 0.44, "La 4f": 0.038, "Co 3d": 0.42, "Ga 4s": 0.014, "Ga 4p": 0.12, "Si 3p": 0.084}}, "structure": {"cell": {"a": 7.201, "c": 4.334}, "sites": [["La", "3f", 0.3987, 0, 0], ["Co", "1a", 0, 0, 0], ["Ga", "3g", 0.7753, 0, 0.5], ["Si", "2d", "1/3", "2/3", 0.5]], "relaxed_in": "r²SCAN", "starting_structure": "a guess, made by putting other elements into a known structure and scaling its cell"}, "ground_state": {"method": "r²SCAN", "program": "our DFT code", "energy_above_hull_meV_per_atom": 182, "magnetic_order": "antiferromagnetic"}, "notes_on_the_results": {"notes": ["Within 1.5 eV of the Fermi level the density of states, per eV and atom and averaged over about 0.1 eV, is highest (1.23) at −1.40 eV. Within 1.5 eV of the Fermi level it is lowest (0.28) at the Fermi level."]}, "run_times": {"this_property": ["Our DFT code, r²SCAN single point with density of states (18 atoms, 144 k-points, 968-point k-mesh for the density of states, spin-polarised): 69 s on 16 vCPUs (AMD EPYC)."]}}